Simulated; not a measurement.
{"formula": "LiVMoO4Cl", "space_group": "P2_1/m", "property": "effective masses", "method": {"name": "r²SCAN+U without spin–orbit coupling or phonons, as the bare bands' conductivity masses, averaged over each edge's carriers at 300 K", "program": "The DFT code and BoltzTraP2 26.3.1"}, "notes": ["A carrier's mass is the harmonic mean over directions.", "The distance to the next band is the least at one k-point, among the states within 0.1 eV of the edge.", "The moments are held in their order, which a real crystal may have lost at 300 K. Another order, even of nearly the same energy, can halve or double a heavy mass.", "Values are capped at 50 mₑ. A heavier mass is only rough, and the interpolation's noise can make it far too light.", "These masses can depend strongly on the U, and with the same U two codes differed by a quarter in one of our tests. Real carriers in such a crystal may hop as small polarons, which are left out.", "The remaining notes are on the crystal's structure and ground state.", "In our tests on oxides, the gap in r²SCAN with a U missed measured ones by 0.5 eV on average, and was about as often too wide as too narrow.", "r²SCAN+U can choose the wrong magnetic order, or give one to a crystal that really has none."], "caution": "Some of these results are doubtful; see the notes after them.", "values": {"electron_mass_mₑ": 2.9, "electron_masses_by_direction_mₑ": {"along b": 1.0, "at 16° from the normal to the ab plane": 22, "at 16° from a": "over 50"}, "electron_density_of_states_mass_mₑ": 5.8, "effective_density_of_conduction_states_at_300_K_per_cm3": 3.5e+20, "distance_to_the_next_conduction_band_of_its_spin_eV": 0.0, "hole_mass_mₑ": 18, "hole_masses_by_direction_mₑ": {"along b": 7.6, "at 4° from [101]": 35, "at 23° from [10−1]": "over 50"}, "hole_density_of_states_mass_mₑ": 14, "effective_density_of_valence_states_at_300_K_per_cm3": 1.3e+21, "distance_to_the_next_valence_band_of_its_spin_eV": 0.01}, "structure": {"cell": {"a": 4.999, "b": 6.979, "c": 6.961, "beta": 91.5}, "sites": [["Li", "2a", 0, 0, 0], ["V", "2e", 0.3047, 0.25, 0.2457], ["Mo", "2e", 0.502, 0.25, 0.7602], ["O", "2e", 0.2512, 0.25, 0.9432], ["O", "2e", 0.3408, 0.25, 0.5347], ["O", "4f", 0.2925, 0.5429, 0.2123], ["Cl", "2e", 0.8031, 0.25, 0.2309]], "relaxed_in": "r²SCAN+U (U = 1 eV on V and 2.7 eV on Mo)", "starting_structure": "a calculated one from the Open Quantum Materials Database"}, "ground_state": {"method": "r²SCAN+U", "program": "dft", "energy_above_hull_meV_per_atom": 125, "magnetic_order": "antiferromagnetic"}, "notes_on_the_results": {"notes": ["Electrons: 1.04 mₑ along b, 21.9 at 16° from the normal to the ab plane and 67 at 16° from a, with a harmonic mean of 2.93. Their density-of-states mass, with all bands and valleys, is 5.81 mₑ. At the edge's own wavevector, the next band of its spin lies 0.08 eV higher. Among the states within 0.1 eV of the edge, that vertical distance falls to zero.", "Holes: 7.57 mₑ along b, 35.3 at 4° from [101] and over 350 at 23° from [10−1], with a harmonic mean of 18.4. Their density-of-states mass, with all bands and valleys, is 13.7 mₑ. At the edge's own wavevector, the next band of its spin lies 0.34 eV lower. Among the states within 0.1 eV of the edge, that vertical distance falls to about 0.01 eV.", "The magnetic cell is twice as large as the crystal's primitive cell. That folds the bands, so the next band can be the same one, brought from another wavevector."], "on_the_method": {"known_error": "We have no test on magnets or on bands as narrow as its holes', whose masses depend strongly on the functional and the U, and whose real carriers often hop as small polarons."}}, "run_times": {"this_property": ["r²SCAN+U single point with band energies, 7 runs (32 atoms, 96 k-points, spin-polarised): from 55 s (bands at 2 k-points) to 3.8 min (bands at 320 k-points) on 16 vCPUs (Intel Xeon), summing to 17 min.", "BoltzTraP2, band interpolation and Boltzmann transport (32 atoms, 22 bands, 747 irreducible k-points): 26 s on 4 vCPUs (Intel Xeon).", "Together these used 4.5 vCPU-hours."]}}